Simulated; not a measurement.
{"formula": "TiMnIrSi", "space_group": "F-43m", "property": "orbital make-up of the electronic states", "method": {"name": "r²SCAN, with Löwdin's projections of the states", "program": "our DFT code", "known_error": "In our tests on 61 crystals, our DFT code and VASP agreed within 0.05 eV on a centre and 1 point on a share nine times in ten, but another choice of orbitals often changes a share by 10 to 60% of itself, and typically moves a centre by 0.1 eV, or by 0.3 for an early metal's d and 0.7 for a metal's p."}, "notes": ["Our DFT code projects the states on free atoms' orbitals, made orthogonal by Löwdin's method, and our own script averages over energy, so counts and shares are approximate.", "A shell's centre is the mean energy of the middle 80% of its filled states, over all its element's atoms, and its marks are the means around their 10% and 90% points. Its count includes its share of the bonds, so a formally empty shell has one too.", "Energies are from the valence-band top, and states are counted down to −12 eV, or −17 for Ti 3d and Si 3p. A shell may have gaps between its marks, so its centre is a mean and needn't be a level. Weight in a distant band can pull a mark far out, and the centre too.", "The shares of the highest filled and the lowest empty state are means over any states that are degenerate with them. Those within 0.3 eV can differ, since a flatter band nearby can outweigh that state.", "The rest of the states lies in shells that aren't named, such as most elements' outer s, or in no orbital, as between the atoms. Most metals' empty p shells aren't projected on, so their neighbours' counts and shares take in part of that weight.", "These states are calculated without spin–orbit coupling, which would split Ir 5d.", "The remaining notes are on the crystal's structure and ground state.", "In an intermetallic compound, boride, carbide or silicide of a transition metal, the gap in r²SCAN can be too wide as well as too narrow."], "values": {"filled_shells": {"Ti 3d": {"electrons_per_atom": 2.9, "centre_eV": -3.0, "lower_mark_eV": -6.3, "upper_mark_eV": -1.0}, "Mn 3d": {"electrons_per_atom": 6.2, "centre_eV": -1.44, "lower_mark_eV": -4.1, "upper_mark_eV": -0.6}, "Ir 5d": {"electrons_per_atom": 8.0, "centre_eV": -4.26, "lower_mark_eV": -6.3, "upper_mark_eV": -2.0}, "Si 3p": {"electrons_per_atom": 3.0, "centre_eV": -4.95, "lower_mark_eV": -7.1, "upper_mark_eV": -2.1}}, "shares_within_0.3_eV_of_the_valence_band_top_percent": {"Mn 3d": 54, "Ir 5d": 18, "Ti 3d": 15, "Si 3p": 3, "the rest": 10}, "shares_within_0.3_eV_of_the_conduction_band_bottom_percent": {"Ti 3d": 89, "Ir 5d": 3, "Mn 3d": 3, "Si 3p": 1, "the rest": 5}, "shares_of_the_highest_filled_state_percent": {"Mn 3d": 44, "Ti 3d": 24, "Ir 5d": 18, "Si 3p": 1, "the rest": 13}, "shares_of_the_lowest_empty_state_percent": {"Ti 3d": 95, "the rest": 5}}, "structure": {"cell": {"a": 5.88}, "sites": [["Ti", "4a", 0, 0, 0], ["Mn", "4c", 0.25, 0.25, 0.25], ["Ir", "4d", 0.75, 0.75, 0.75], ["Si", "4b", 0.5, 0.5, 0.5]], "relaxed_in": "r²SCAN", "starting_structure": "a calculated one from the Open Quantum Materials Database"}, "ground_state": {"method": "r²SCAN", "program": "our DFT code", "energy_above_hull_meV_per_atom": 80, "magnetic_order": "none"}, "run_times": {"this_property": ["Our DFT code, r²SCAN single point with density of states (4 atoms, 9×9×9 k-mesh, 16×16×16 k-mesh for the density of states): 12 s on 4 vCPUs (AMD EPYC)."]}}